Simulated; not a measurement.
{"formula": "MgV4Ru5", "space_group": "P4/mmm", "property": "Mössbauer parameters", "of": {"nucleus": "99Ru"}, "method": {"name": "r²SCAN", "program": "dft", "known_error": "In our tests its isomer shifts missed 11 measured ones by 0.06 mm/s on average, of a range of 1.9."}, "notes": ["The parameters are for atoms at rest. Velocities are for the γ ray of 89.4 keV. The coupling is eQVzz, for the excited level's tabulated quadrupole moment Q of +231 mb (Stone, IAEA, INDC(NDS)-0833, 2021). A site's number counts its element's sites in the structure's order.", "The hyperfine field rests on the calculated magnetic order, leaves out its orbital and dipolar parts, which can be as large, and isn't given as a value. In our tests on two oxides, with parallel spins, it was 0.9 and 2.9 times the measured one.", "The isomer shift is against Ru metal, from the density at the nucleus by a straight line that is fitted to the measured shifts of 11 sites. Four of those are complex ions, which we calculated in salts of our own choice. We haven't compared this nucleus's calculated couplings with measured ones.", "The gradients are those of the magnetic state, whose order, uneven filling of the orbitals or slight distortion can give a site a gradient or an asymmetry that the structure's symmetry forbids."], "caution": "The crystal's structure or ground state is in some doubt; see the notes after the results.", "structure": {"cell": {"a": 2.994, "c": 15.288}, "sites": [["Mg", "1a", 0, 0, 0], ["V", "2g", 0, 0, 0.2006], ["V", "2g", 0, 0, 0.4011], ["Ru", "1d", 0.5, 0.5, 0.5], ["Ru", "2h", 0.5, 0.5, 0.1159], ["Ru", "2h", 0.5, 0.5, 0.3067]], "relaxed_in": "r²SCAN", "starting_structure": "a calculated one from the Alexandria database"}, "values": {"sites": {"Ru1": {"isomer_shift_mm_per_s": 0.06, "quadrupole_coupling_mm_per_s": -0.07, "Vzz_1e21_V_per_m2": -0.87, "asymmetry": 0, "Vzz_axis": "along c", "contact_hyperfine_field_T": null}, "Ru2": {"isomer_shift_mm_per_s": -0.05, "quadrupole_coupling_mm_per_s": 0.1, "Vzz_1e21_V_per_m2": 1.31, "asymmetry": 0, "Vzz_axis": "along c", "contact_hyperfine_field_T": null}, "Ru3": {"isomer_shift_mm_per_s": 0.06, "quadrupole_coupling_mm_per_s": -0.14, "Vzz_1e21_V_per_m2": -1.75, "asymmetry": 0, "Vzz_axis": "along c", "contact_hyperfine_field_T": null}}, "mean_isomer_shift_mm_per_s": 0.02}, "ground_state": {"method": "r²SCAN", "program": "dft", "energy_above_hull_meV_per_atom": 7, "magnetic_order": "ferromagnetic", "kind_of_order_is_decided_in_this_method": false}, "notes_on_the_results": {"notes": ["At Ru1 the calculation gives a contact hyperfine field of −4.7 T, counted as positive along the crystal's net spin moment.", "At Ru2 the calculation gives a contact hyperfine field of −0.5 T, counted as positive along the crystal's net spin moment.", "At Ru3 the calculation gives a contact hyperfine field of −2.2 T, counted as positive along the crystal's net spin moment.", "By Löwdin's projections, Ru1's d orbitals hold 7.35 electrons, and dxy + dx²−y² − (dxz + dyz)/2 − dz² is 0.00, with z along the axis of Vzz; Ru2's d orbitals hold 7.56 electrons, and dxy + dx²−y² − (dxz + dyz)/2 − dz² is −0.07, with z along the axis of Vzz; Ru3's d orbitals hold 7.35 electrons, and dxy + dx²−y² − (dxz + dyz)/2 − dz² is +0.01, with z along the axis of Vzz. These counts move charge from anions to cations, so they compare only between sites with like neighbours, and to about 0.03 electron. A positive imbalance makes Vzz more positive, but uneven p orbitals, which aren't counted, often outweigh it.", "The remaining notes are on the crystal's structure and ground state.", "The magnetic order is undecided, since the lowest states are too close to rank with confidence. DFT often gives a metal weak moments that the real one lacks, so this one's may not be real."]}, "run_times": {"this_property": ["r²SCAN single point with electric field gradients, 2 runs (10 atoms, spin-polarised): 46 s (1,350 k-points) and 74 s (2,888 k-points) on 16 vCPUs (AMD EPYC).", "r²SCAN single point (10 atoms, 676 k-points, spin-polarised): 18 s on 16 vCPUs (AMD EPYC).", "Together these used 37 vCPU-minutes."]}}